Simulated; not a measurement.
{"formula": "Mg2Ni3O8", "space_group": "C2/m", "property": "surface energy and band edges", "of": {"face": "(1 0 0)", "termination": "Mg, with 4 O at 1.05 Å beneath it as cut"}, "method": {"name": "r²SCAN+U (U = 2.4 eV on Ni) on a slab, with HSE06 for the band edges that are marked so", "program": "dft", "known_error": "In our tests on ten faces, ionisation energies were on average 0.4 eV off in HSE06 and 0.8 in r²SCAN, and up to 1.1 and 1.7 too low (MgO), and seven faces' affinities 0.3 and 0.4 eV off on average, and up to 0.9 and 1.2; the surface energy is untested. No slab in those tests had a U."}, "notes": ["The band edges are the crystal's own, and leave out the face's states in the gap.", "The cut breaks 22.7 Mg–O (2.14 to 2.32 Å) bonds per nm², for the two new faces together.", "With a U, the d or f electrons at a face may have several states, and no other was sought.", "The slab is bare and stoichiometric. A learned potential (PET-OMat) chose its cut and starting positions, from which r²SCAN+U relaxed it, with its middle held. A reconstruction may have been missed.", "The remaining notes are on the crystal's structure and ground state.", "In a compound of low-spin Fe, Co or Ni without moments, the gap in r²SCAN+U can be too wide as well as too narrow."], "caution": "Some of these results are doubtful; see the notes after them.", "structure": {"cell": {"a": 9.949, "b": 5.584, "c": 4.742, "beta": 108.07}, "sites": [["Mg", "4i", 0.2804, 0, 0.8562], ["Ni", "2a", 0, 0, 0], ["Ni", "4h", 0, 0.2544, 0.5], ["O", "4i", 0.103, 0, 0.402], ["O", "4i", 0.3918, 0, 0.564], ["O", "8j", 0.1122, 0.2263, 0.8911]], "relaxed_in": "r²SCAN+U (U = 2.4 eV on Ni)", "starting_structure": "a calculated one from the Alexandria database", "slab": {"atoms": 65, "thickness_A": 23.6, "surface_cell": {"a": 4.74, "b": 5.58, "gamma": 90.0}}}, "values": {"surface_energy_J_per_m2": 0.88, "ionisation_energy_eV": 9.08, "electron_affinity_eV": 7.69, "ionisation_energy_hse06_eV": 10.04, "electron_affinity_hse06_eV": 7.44, "gap_at_face_eV": 0.85, "filled_surface_states_above_valence_top_eV": 0.53, "tensile_surface_stress_averaged_over_directions_N_per_m": -3.0, "outer_atoms_move_out_from_slab_middle_A": {"Mg": -1.53}}, "ground_state": {"method": "r²SCAN+U", "program": "dft", "energy_above_hull_meV_per_atom": 74, "magnetic_order": "none"}, "notes_on_the_results": {"notes": ["Relaxing moves Mg atoms by up to 1.5 Å, so the values are of a face that has rearranged, and may no longer end as it was cut.", "The band edges in HSE06 rest on its gap for the crystal, of 2.60 eV. If this gap lies between the filled and the empty d levels of Ni, HSE06 may overstate it, since in pyrite it sets such levels over 1 eV farther apart than GW does (Zhang and Jiang, 2021, Front. Chem. 9, 747972).", "The remaining notes are on the crystal's structure and ground state.", "Learned potentials relaxed some other structures of this formula and put them higher, and DFT didn't calculate them, so one may still be lower."]}, "run_times": {"this_property": ["The learned potential PET-OMat, first guess at the structure, which DFT may not use (13 atoms): 13 s on 4 vCPUs (AMD EPYC).", "The learned potential PET-OMat, screening and relaxations of candidate slabs, 3 runs (at most 128 atoms): from 2.0 min (1 face) to 12 min (15 faces) on 16 vCPUs (AMD EPYC), summing to 16 min.", "r²SCAN+U relaxation in a fixed cell (39 atoms, 12 k-points, cell with vacuum, 6 steps): 31 s on 4 vCPUs (AMD EPYC 9R45).", "r²SCAN+U relaxation in a fixed cell, 5 runs (cell with vacuum): from 23 s (39 atoms, 9 k-points, 7 steps) to 59 s (65 atoms, 16 k-points, 5 steps) on 16 vCPUs, summing to 3.4 min.", "r²SCAN+U single point, 10 runs: from 9 s (13 atoms, 120 k-points) to 38 s (13 atoms, 288 k-points) on 4 vCPUs, summing to 4.0 min.", "r²SCAN+U single point, 13 runs: from 14 s (39 atoms, 12 k-points, cell with vacuum) to 6.2 min (130 atoms, 60 k-points, cell with vacuum) on 16 vCPUs, summing to 26 min.", "r²SCAN+U single point with band energies, 3 runs (65 atoms, cell with vacuum): from 86 s (36 k-points, bands at 28 k-points) to 1.8 min (36 k-points, bands at 24 k-points) on 16 vCPUs (Intel Xeon), summing to 4.9 min.", "r²SCAN+U single point with band energies, 2 runs (13 atoms, bands at 1 k-point): 9 s (60 k-points) and 12 s (135 k-points) on 4 vCPUs (Intel Xeon).", "HSE06 single point with band energies (13 atoms, 135 k-points, bands at 4 k-points): 45 s on 16 vCPUs (Intel Xeon).", "HSE06 single point, 3 runs (39 atoms, cell with vacuum): from 50 s (12 k-points) to 83 s (9 k-points) on 16 vCPUs, summing to 3.3 min.", "Together these used 15 vCPU-hours.", "These runs were for 5 cuts of its faces together."]}}